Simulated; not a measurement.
{"formula": "Ba2MgPoO6", "space_group": "Fm-3m", "property": "spin–orbit splittings at the band edges", "method": {"name": "r²SCAN with spin–orbit coupling", "program": "dft", "known_error": "In our tests on 11 semiconductors with no atom heavier than tellurium, r²SCAN's split-off energies were typically 5% under the measured ones (in Carrier and Wei, arXiv:cond-mat/0403409), while its gaps are usually too narrow, and its spin splittings have had only one test against measurement (Sakano et al., arXiv:1205.3005)."}, "notes": ["The bands, and so the gap, were made self-consistent with spin–orbit coupling, with no atom moved.", "The crystal has an inversion, which with time reversal keeps every level twofold, so no band's spins are split.", "The remaining notes are on the crystal's structure and ground state.", "Nearly all the compounds of Po from which the hull is built are copies of like elements' compounds, so a missing competing phase is likelier than usual."], "caution": "Some of these results are doubtful; see the notes after them.", "structure": {"cell": {"a": 8.296}, "sites": [["Ba", "8c", 0.25, 0.25, 0.25], ["Mg", "4a", 0, 0, 0], ["Po", "4b", 0.5, 0.5, 0.5], ["O", "24e", 0.2539, 0, 0]], "relaxed_in": "r²SCAN", "starting_structure": "a guess, made by putting other elements into another crystal's structure, with its cell estimated from like compounds, by learned potentials and a fit to DFT's volumes"}, "values": {"r²SCAN_gap_without_the_coupling_eV": 1.04, "r²SCAN_gap_with_the_coupling_eV": 1.07, "valence_top_at": "Γ", "conduction_bottom_at": "Γ", "valence_spin_splitting_meV": 0, "valence_spin_splitting_coefficient_α_eV_Å": 0, "conduction_spin_splitting_meV": 0, "conduction_spin_splitting_coefficient_α_eV_Å": 0}, "ground_state": {"method": "r²SCAN", "program": "dft", "energy_above_hull_meV_per_atom": 0, "magnetic_order": "none"}, "notes_on_the_results": {"notes": ["Without the coupling, the valence edge at Γ is a threefold level. With it, the second pair of levels there lies under 1 meV lower than the first, and the third 18 meV lower. The closest fit to one threefold level has a split-off energy of 18 meV. That doesn't count as a value, since without the coupling another level lies 499 meV lower, and the coupling here may be strong enough to mingle the two.", "Without the coupling, the conduction edge isn't a threefold level that lies clear of the other bands, so it gets no split-off energy.", "The remaining notes are on the crystal's structure and ground state.", "Spin–orbit coupling narrows the gap in r²SCAN little, if at all. In our tests on such compounds of Pb, Bi or Po, that gap was typically 20 to 30% narrower than HSE06's, which may itself be too wide."]}, "run_times": {"this_property": ["r²SCAN+SOC single point with band energies (10 atoms, 4×4×4 k-mesh, with a search for the band edges over many further k-points): 32 s on 16 vCPUs (Intel Xeon)."]}}